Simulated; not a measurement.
{"formula": "Eu2VO4", "space_group": "I4/mmm", "property": "relaxed structure and formation energy", "method": {"name": "r²SCAN", "program": "dft", "known_error": "On oxides and halides in our tests, it missed measured formation enthalpies by 0.07 eV per atom and volumes by 1% on average. Its competing phases and elements may have used any of our builds. Put on one zero, their energies agreed within 0.13 meV per atom in nine of ten, but about one magnetic run in fifty ended in another state."}, "notes": ["A learned potential took the relaxation's first steps, and DFT finished it. No distortion of lower symmetry was looked for, except any that an order of spins or orbitals brings, so the crystal may be unstable against one.", "The hull is built from a list of measured and predicted phases of these elements, in the same method. Most of those were relaxed by a learned potential and then loosely by DFT, which in a few left the potential's cell as it was.", "In our tests the cohesive energies of 22 transition metals missed by 0.4 eV per atom on average, and a compound carries its elements' errors in proportion.", "The states at the Fermi level are averaged over about 0.1 eV.", "A label such as O1 counts that element's sites, in the structure's order.", "The formation energy is relative to distorted bcc Eu (antiferromagnetic in r²SCAN), bcc V and O₂ molecules.", "r²SCAN puts Eu's filled 4f levels too high, which narrows the gap of a compound of divalent Eu or closes it, and its volume can be 5% too small.", "Without a U, r²SCAN can turn an insulating oxide or halide with moments into a metal.", "r²SCAN can give a metal moments that are too large, or that the real one lacks, and can choose the wrong order."], "caution": "Some of these results are doubtful; see the notes after them.", "structure": {"cell": {"a": 3.805, "c": 12.408}, "sites": [["Eu", "4e", 0, 0, 0.3562], ["V", "2a", 0, 0, 0], ["O", "4c", 0, 0.5, 0], ["O", "4e", 0, 0, 0.1656]], "relaxed_in": "r²SCAN", "before_relaxation": {"source": "a measured one from the Crystallography Open Database", "space_group": "I4/mmm", "cell": {"a": 3.855, "c": 12.306}, "sites": [["Eu", "4e", 0, 0, 0.356], ["V", "2a", 0, 0, 0], ["O", "4c", 0, 0.5, 0], ["O", "4e", 0, 0, 0.166]]}}, "values": {"formation_energy_eV_per_atom": -3.125, "energy_above_hull_meV_per_atom": 0, "cohesive_energy_eV_per_atom": 6.04, "band_gap_eV": 0.0, "states_at_fermi_level_per_eV_per_atom": 1.0, "unenhanced_sommerfeld_coefficient_mJ_per_K2_per_mol_of_atoms": 2.35, "density_g_per_cm3": 7.75, "volume_Å3_per_atom": 12.83, "magnetic_order": "antiferromagnetic", "kind_of_order_is_decided_in_this_method": false, "net_moment_μB_per_formula_unit": 0.0, "dimensions_of_bonding": 3, "is_polar": false, "nearest_neighbours_Å": {"V–O": 1.9, "Eu–O": 2.37}, "neighbours": {"Eu": "9 O (1 at 2.37, 4 at 2.61 and 4 at 2.70 Å)", "V": "6 O (4 at 1.90 and 2 at 2.05 Å) [VO₆ octahedron]", "O1": "2 V at 1.90 Å (180° apart) and 4 Eu at 2.61 Å", "O2": "1 V at 2.05 Å and 5 Eu (1 at 2.37 and 4 at 2.70 Å)"}, "shortest_distances_of_other_pairs_Å": {"Eu–V": 3.23, "Eu–Eu": 3.57, "V–V": 3.8}, "lowest_mixture_of_other_formulas": [{"formula": "Eu3V2O7", "space_group": "I4/mmm", "share_of_atoms": 0.857, "formation_energy_eV_per_atom": -3.104, "structure_is_from": "the Materials Project"}, {"formula": "EuO", "space_group": "Fm-3m", "share_of_atoms": 0.143, "formation_energy_eV_per_atom": -3.03, "structure_is_from": "the Materials Project"}], "energy_above_that_mixture_meV_per_atom": -32}, "measured": ["Measured at an unlisted temperature: a = 3.855 Å and c = 12.306 Å (Ramanujachary et al., Materials Research Bulletin 34, 803, 1999; COD 1521813). The relaxed volume is 1.8% smaller. In the measured cell, the relaxed fractional coordinates put every atom within 0.01 Å of its measured place.", "Measured: volume 13.06 Å³/atom (diffraction).", "Measured: volume 13.22 Å³/atom (diffraction)."], "notes_on_the_results": {"notes": ["In r²SCAN+U the crystal comes out ferromagnetic instead.", "Through its 9 O, Eu shares faces with 5 Eu and 4 V, edges with 4 Eu, and corners with 8 Eu and 1 V. Through its 6 O, V shares faces with 8 Eu, and corners with 2 Eu and 4 V (V–O–V 180°).", "Learned potentials relaxed some other structures of this formula and put them higher, and DFT didn't calculate them. The nearest is in space group P2_1/c, and is estimated to lie about 120 meV per atom higher.", "The relaxed crystal is itself among the listed phases, one from the Materials Project, and the Materials Project or the COD lists a sample in its space group.", "The magnetic order is undecided, since the lowest states are too close to rank with confidence.", "The V ions lie on a symmetry axis and, by a rough count from the net moment, may have their d level partly filled. Uniform strains that split it led to no clearly lower state, but no run started from a Jahn–Teller distortion that alternates from ion to ion. So r²SCAN could have missed a gap that needs such a distortion, or an order of the orbitals or charges."]}, "run_times": {"relaxation_and_ground_state": ["r²SCAN single point, 16 runs (spin-polarised): from 7 s (14 atoms, 128 k-points, light settings) to 38 s (14 atoms, 512 k-points) on 4 vCPUs, summing to 5.2 min.", "r²SCAN single point, 2 runs (14 atoms, 144 k-points, spin-polarised, light settings): 6 to 8 s each on 16 vCPUs (AMD EPYC).", "r²SCAN single point (28 atoms, 256 k-points, spin-polarised): 5 s on one H100 GPU.", "r²SCAN relaxation, 2 runs (spin-polarised): 9 s (7 atoms, 400 k-points, 6 steps) and 19 s (14 atoms, 512 k-points, 5 steps) on 16 vCPUs (AMD EPYC).", "r²SCAN relaxation (28 atoms, 112 k-points, spin-polarised, 6 steps): 5 s on one H100 GPU.", "r²SCAN single point, 6 runs (spin-polarised): from 22 s (7 atoms, 288 k-points, light settings) to 2.5 min (14 atoms, 144 k-points, light settings) on 4 vCPUs, summing to 6.5 min.", "r²SCAN relaxation (7 atoms, 400 k-points, spin-polarised, 6 steps): 39 s on 16 vCPUs (AMD EPYC).", "r²SCAN single point with band energies (14 atoms, 512 k-points, bands at 126 k-points, spin-polarised): 17 s on 16 vCPUs (AMD EPYC).", "Together these used 73 vCPU-minutes and 10 s of an H100."]}}